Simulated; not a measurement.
{"step": "HCOO* → CO2* + H*", "face": "Mo(321)", "about": "Part of a network of reactions for the thermal atomic layer deposition of Mo on itself. The slab was cut from the crystal at rev-vdW-DF2's lattice (a = 3.149 Å), and is 8.2 Å thick, with its lowest 45% of atoms held. It has narrow (110) terraces, between close-packed steps. In rev-vdW-DF2's tests of this slab with Cl, CO and an adatom, a finer k-mesh than the energies' moved an energy of adsorption by up to 0.02 eV (0.9%), a wider cell (where the site was the same) by 0.010 eV (0.5%), and more held layers by 0.007 eV (0.4%), where the percentages are of those energies' mean size.", "method": "Plane-wave PAW DFT in our DFT code. rev-vdW-DF2 made the structures and vibrations, from starts that learned potentials proposed, and r²SCAN+rVV10, optB88-vdW and RPBE are single points on those structures. optB88-vdW is close kin to rev-vdW-DF2, so their agreement shows little, and RPBE has no dispersion, so it binds large fragments too weakly. A star marks what is adsorbed. Each fragment is alone in its cell on a clean face, where a film that grows is crowded and rough. Energies are electronic, with no zero-point energy unless they say so. The slab is Mo66, with its lowest 30 atoms held, in a cell of 1.11 nm² by 22.5 Å, with a dipole correction. Its k-mesh is 2×2 shifted for structures and 3×3 for energies, which are extrapolated from a Gaussian smearing of 0.2 eV. Each energy had a search for lower electronic states. rev-vdW-DF2's also tested for a magnet, and the other methods have spin only where it found one. Wavenumbers are with the slab held still, so by the reduced mass the stretch of a bond to one of its atoms is too low, by up to about half where that atom is much the lighter. Reactants and products are each at their lowest found, and apart, from runs that aren't among those timed here. Atoms count as bonded within 1.22 times the sum of their covalent radii plus 0.1 Å, and hollows of different stacking aren't told apart.", "search": "The learned potential PET-MAD began 18 scans and 40 guesses with the bonds half made, and refined the lowest, which it also tried at 24 other places. Another learned potential climbed from 32 copies of the lowest tops. DFT tried 4 of the lowest paths, and a lower one may exist. Moves between sites and conformers are taken to be faster than the step. One calculator jumped between all these structures, which is the likely cause of any warning on its trajectory's energy.", "known_errors": ["Against 15 barriers of small molecules on Ru, Rh, Ir and NiAl, derived from measurements (three are those of functionals that match molecular beams, one of them RPBE), the mean absolute error was 0.41 eV (46% of the mean size) in rev-vdW-DF2, 0.50 (55%) in r²SCAN+rVV10, 0.35 (39%) in optB88-vdW and 0.16 (18%) in RPBE. On average rev-vdW-DF2 put the 7 from the gas 0.56 eV (77%) too low, the 5 splittings on the surface 0.29 eV (31%) too low and the 3 recombinations 0.28 eV (22%) too high. In rev-vdW-DF2, 29 differences between them of over 0.2 eV (0.87 on average) were 58% off, and 86% had the right sign. So rev-vdW-DF2 missed our pass mark (0.2 eV and 25%, with differences under 50% off and 85% right in sign). RPBE met it. Trends between faces are barely tested. No measured case had a halogen, a precursor or a large ligand, or was on Mo or a silicide.", "A random 162 steps were searched again on PET-MAD alone, about three times as hard and from another seed. In rev-vdW-DF2 its top was over 0.1 eV lower (about 14% of a typical barrier) in 24, and that much higher in 11. Only 10 of the lower ones were converged saddles that lead to the products, and those were at most 0.5 eV lower.", "As a test of the program alone, VASP made r²SCAN+rVV10 single points on the same structures for 1099 steps of smaller fragments without spin. Its barriers differed from our DFT code's by a mean 0.004 eV (0.6% of their mean size), and by at most 0.03."], "outcome": "The top is a saddle that was converged on DFT's forces, with a negative curvature along its mode. DFT relaxations from its two sides gave the structures before and after it. Those could stop at 0.05 eV/Å, so either may be a shelf and no true minimum.", "top_above_the_reactants_eV": {"rev-vdW-DF2": 0.77, "r²SCAN+rVV10": 0.75, "optB88-vdW": 0.89, "RPBE": 1.21, "range": "0.46 eV, 51% of their mean size (0.14 eV without RPBE)"}, "reaction_energy_eV": {"rev-vdW-DF2": -0.43, "r²SCAN+rVV10": -0.53, "optB88-vdW": -0.34, "RPBE": -0.02, "range": "0.51 eV, 155% of their mean size (0.19 eV without RPBE)", "signs": "too near zero to tell"}, "rates": {"about": "By transition-state theory, at kT/h over the highest in free energy of the top and the two sides, with no tunnelling, diffusion or count of equivalent paths. Where two fragments meet, a constant is per site, and is to be multiplied by both coverages. The adsorbate's atoms vibrate harmonically on a rigid slab, with imaginary modes and those under 50 cm⁻¹ raised to that, which understates the entropy of what is loosely bound.", "°C": [200, 300, 400], "forward": {"rev-vdW-DF2_zero_point_change_to_the_top_eV": -0.21, "rev-vdW-DF2_prefactor_over_the_top_at_300_°C_per_s": "2.4e+12", "log10_rate_constant_per_s": {"rev-vdW-DF2": [6.3, 7.4, 8.2], "r²SCAN+rVV10": [6.5, 7.6, 8.3], "optB88-vdW": [5.0, 6.4, 7.3], "RPBE": [1.6, 3.6, 4.9], "range": [4.9, 4.0, 3.4], "range_without_RPBE": [1.5, 1.2, 1.0]}}, "backward": {"rev-vdW-DF2_zero_point_change_to_the_top_eV": -0.04, "rev-vdW-DF2_prefactor_over_the_top_at_300_°C_per_s": "1.0e+13", "log10_rate_constant_per_s": {"rev-vdW-DF2": [0.6, 2.8, 4.4], "r²SCAN+rVV10": [-0.2, 2.1, 3.8], "optB88-vdW": [0.3, 2.5, 4.1], "RPBE": [0.3, 2.5, 4.1], "range": [0.8, 0.7, 0.6], "range_without_RPBE": [0.8, 0.7, 0.6]}}}, "in_rev-vdW-DF2": {"apart": {"HCOO*": "O to 1 Mo (×2)", "H*": "H to 2 Mo", "CO2*": "O to 2 Mo (×2); C to 2 Mo"}, "along_the_path": {"before": {"eV_against_the_top_on_the_structures_mesh": -0.45, "parting_C2–H3_Å": 1.12, "bonded": "O to 3 Mo; C to 3 Mo; O to 1 Mo"}, "top": {"eV_against_the_top_on_the_structures_mesh": 0.0, "parting_C2–H3_Å": 1.56, "bonded": "O to 3 Mo; C to 3 Mo; H to 1 Mo; O to 1 Mo"}, "after": {"eV_against_the_top_on_the_structures_mesh": -0.94, "parting_C2–H3_Å": 3.03, "bonded": "O to 3 Mo; C to 3 Mo; H to 2 Mo; O to 1 Mo"}}, "at_the_top": {"bonds_to_the_slab_Å": {"O1–Mo(s)": [2.17, 2.44, 2.52], "C2–Mo(s)": [2.14, 2.39, 2.57], "H3–Mo(s)": [1.84], "O4–Mo(s)": [2.09]}, "own_bonds_Å": {"O1–C2": 1.36, "C2–O4": 1.32}, "bader_charge_e": -1.47, "bader_charges_e": {"O1": -1.13, "C2": 0.9, "H3": -0.15, "O4": -1.09}, "work_function_eV": {"clean": 4.45, "with_it": 4.7}, "d_band_centre_of_the_bonded_atoms_when_clean_eV": -0.19, "largest_move_of_a_slab_atom_Å": 0.16, "wavenumbers_cm-1": "935i 114 204 242 269 354 520 664 702 944 1145 1539", "structure_Å": "O1 0.00 0.00 0.65; C2 -0.94 -0.95 0.85; H3 -2.26 -0.23 1.28; O4 -0.63 -1.98 1.62; Mo(s) -0.81 -0.75 -1.52; Mo(s) 2.12 -0.23 -0.70; Mo(s) 0.10 1.72 -0.67; Mo(s) -2.86 -1.43 0.03; Mo(s) -0.72 -3.40 0.09"}}, "run_times": ["a search for a fragment's poses with the learned potential PET-MAD (70 atoms): 503 s on 16 vCPUs (AMD EPYC).", "a search for a step's saddles with the learned potential PET-MAD (70 atoms): 890 s on 16 vCPUs (AMD EPYC).", "rev-vdW-DF2 search for a saddle and its ends in our DFT code, with the learned potential PET-MAD choosing the steps, 2 runs (70 atoms): 873 to 2,369 s each on 16 vCPUs (Intel Xeon).", "rev-vdW-DF2 relaxation of a slab in our DFT code (66 atoms): 29 s on 16 vCPUs (AMD EPYC).", "rev-vdW-DF2 single point on a slab in our DFT code, with a search for lower electronic states, 3 runs (66 to 70 atoms): 15 to 382 s each on 16 vCPUs (AMD EPYC, Intel Xeon).", "r²SCAN+rVV10 single point on a slab in our DFT code, with a search for lower electronic states, 2 runs (66 to 70 atoms): 109 to 134 s each on 16 vCPUs (AMD EPYC).", "optB88-vdW single point on a slab in our DFT code, with a search for lower electronic states, 2 runs (66 to 70 atoms): 31 to 44 s each on 16 vCPUs (AMD EPYC).", "RPBE single point on a slab in our DFT code, with a search for lower electronic states, 2 runs (66 to 70 atoms): 29 to 57 s each on 16 vCPUs (AMD EPYC, Intel Xeon).", "searches for saddles and their ends with a learned potential, and not DFT (70 atoms): 17 s on one shared H100.", "rev-vdW-DF2 force constants of an adsorbate by finite differences in our DFT code (70 atoms): 570 s on 16 vCPUs (Intel Xeon)."]}